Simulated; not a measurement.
{"formula": "Ni5Cu3Zn3", "space_group": "P1", "property": "electric field gradients and quadrupole couplings", "method": {"name": "r²SCAN", "program": "our DFT code", "known_error": "In our tests on 74 crystals, 83 quadrupole couplings of various elements lay typically 10% from the measured ones, and within 25% four times in five, though small ones can be far off."}, "notes": ["The gradients are for atoms at rest. Vzz is the tensor's principal value of largest size. A coupling is the size of eQVzz/h, for the isotope's tabulated quadrupole moment Q (Stone, IAEA, INDC(NDS)-0833, 2021). A site's number counts its element's sites in the structure's order."], "caution": "Some of these results are doubtful; see the notes after them.", "values": {"sites": {"Ni1": {"Vzz_1e21_V_per_m2": -1.7, "asymmetry": 0.2, "isotope": "61Ni", "quadrupole_coupling_size_MHz": 6.65, "highest_NQR_line_MHz": 3.35}, "Ni2": {"Vzz_1e21_V_per_m2": 0.43, "asymmetry": 0.96, "isotope": "61Ni", "quadrupole_coupling_size_MHz": 1.67, "highest_NQR_line_MHz": 0.953}, "Ni3": {"Vzz_1e21_V_per_m2": -0.3, "asymmetry": 0.89, "isotope": "61Ni", "quadrupole_coupling_size_MHz": 1.19, "highest_NQR_line_MHz": 0.67}, "Ni4": {"Vzz_1e21_V_per_m2": -0.49, "asymmetry": 0.28, "isotope": "61Ni", "quadrupole_coupling_size_MHz": 1.92, "highest_NQR_line_MHz": 0.975}, "Ni5": {"Vzz_1e21_V_per_m2": -0.94, "asymmetry": 0.54, "isotope": "61Ni", "quadrupole_coupling_size_MHz": 3.68, "highest_NQR_line_MHz": 1.93}, "Cu1": {"Vzz_1e21_V_per_m2": 3.57, "asymmetry": 0.43, "Vzz_axis": "at 86° to its shortest bond (to Ni)", "isotope": "63Cu", "quadrupole_coupling_size_MHz": 19.0, "highest_NQR_line_MHz": 9.79}, "Cu2": {"Vzz_1e21_V_per_m2": -1.38, "asymmetry": 0.47, "Vzz_axis": "towards a neighbouring Ni", "isotope": "63Cu", "quadrupole_coupling_size_MHz": 7.34, "highest_NQR_line_MHz": 3.8}, "Cu3": {"Vzz_1e21_V_per_m2": 2.02, "asymmetry": 0.82, "Vzz_axis": "at 51° to its shortest bond (to Ni)", "isotope": "63Cu", "quadrupole_coupling_size_MHz": 10.8, "highest_NQR_line_MHz": 5.95}, "Zn1": {"Vzz_1e21_V_per_m2": 3.44, "asymmetry": 0.44, "isotope": "67Zn", "quadrupole_coupling_size_MHz": 10.1, "highest_NQR_line_MHz": 2.94}, "Zn2": {"Vzz_1e21_V_per_m2": 2.36, "asymmetry": 0.86, "isotope": "67Zn", "quadrupole_coupling_size_MHz": 6.96, "highest_NQR_line_MHz": 1.88}, "Zn3": {"Vzz_1e21_V_per_m2": -1.97, "asymmetry": 0.87, "isotope": "67Zn", "quadrupole_coupling_size_MHz": 5.81, "highest_NQR_line_MHz": 1.57}}}, "structure": {"cell": {"a": 4.355, "b": 5.64, "c": 5.656, "alpha": 107.78, "beta": 104.81, "gamma": 97.03}, "sites": [["Ni", "1a", 0, 0, 0], ["Ni", "1a", 0.0947, 0.8179, 0.3529], ["Ni", "1a", 0.2729, 0.46, 0.0843], ["Ni", "1a", 0.6353, 0.7253, 0.5363], ["Ni", "1a", 0.7301, 0.5527, 0.8989], ["Cu", "1a", 0.3618, 0.2735, 0.4447], ["Cu", "1a", 0.4532, 0.093, 0.8113], ["Cu", "1a", 0.552, 0.9087, 0.1805], ["Zn", "1a", 0.1873, 0.6477, 0.727], ["Zn", "1a", 0.8131, 0.3713, 0.2511], ["Zn", "1a", 0.9092, 0.1733, 0.6402]], "relaxed_in": "r²SCAN", "starting_structure": "a calculated one from the Alexandria database"}, "ground_state": {"method": "r²SCAN", "program": "our DFT code", "energy_above_hull_meV_per_atom": 58, "magnetic_order": "none"}, "notes_on_the_results": {"notes": ["By Löwdin's projections, Cu1's d orbitals hold 9.79 electrons, and dxy + dx²−y² − (dxz + dyz)/2 − dz² is −0.01, with z along the axis of Vzz; Cu2's d orbitals hold 9.79 electrons, and dxy + dx²−y² − (dxz + dyz)/2 − dz² is +0.01, with z along the axis of Vzz; Cu3's d orbitals hold 9.77 electrons, and dxy + dx²−y² − (dxz + dyz)/2 − dz² is −0.01, with z along the axis of Vzz. These counts move charge from anions to cations, so they compare only between sites with like neighbours, and to about 0.03 electron. A positive imbalance makes Vzz more positive, but uneven p orbitals, which aren't counted, often outweigh it.", "The gradient at Ni1, Ni2, Ni3, Ni4 and Ni5 is less sure than the known error says. In our repeats of gradients over 0.3 × 10²¹ V/m² that passed our other checks, our DFT code's and VASP's sizes differed by over a quarter at 17 of 48 sites of Ni and 12 of 44 of Ir, against 4% of all others.", "At Ni1, Ni2, Ni3, Ni4, Ni5, Zn1, Zn2 and Zn3, a coarser mesh of k-points may change the gradient by up to a quarter, or by 0.04 × 10²¹ V/m² where it is small.", "Where the asymmetry is near 1, Vzz's sign and axis say little."]}, "run_times": {"this_property": ["Our DFT code, r²SCAN single point with electric field gradients, 2 runs (11 atoms): 68 s (768 k-points) and 2.9 min (1,650 k-points) on 16 vCPUs (AMD EPYC).", "Our DFT code, r²SCAN single point (11 atoms, 768 k-points): 94 s on 16 vCPUs (AMD EPYC).", "Together these used 89 vCPU-minutes."]}}